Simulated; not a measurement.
{"formula": "Mg4ZrN4", "space_group": "P-1", "property": "point defect", "of": {"defect": "O on N's site", "site": ["N", "2i", 0.3465, 0.3388, 0.4947]}, "method": {"name": "HSE06 supercell at one k-point, with the atoms held where r²SCAN left them after a search in PBEsol, and corrected for its size", "program": "VASP 6.6.1, with our DFT code for the band gap and the permittivities, and pydefect 0.10.1 for the correction"}, "notes": ["Only the nearest neighbours are listed, so longer bonds may be left out.", "The remaining notes are on the crystal's structure and ground state.", "The gap in r²SCAN is typically 20 to 30% too narrow, by our tests."], "caution": "Some of these results are doubtful; see the notes after them.", "values": {"host_band_gap_eV": 2.41, "stable_charges": [1, 0], "transition_levels": [{"charges": "+1/0", "above_valence_band_eV": 2.38, "below_conduction_band_eV": 0.03, "kind": "shallow donor"}]}, "structure": {"cell": {"a": 5.596, "b": 5.639, "c": 8.385, "alpha": 70.53, "beta": 81.18, "gamma": 67.37}, "sites": [["Mg", "2i", 0.2175, 0.3341, 0.2824], ["Mg", "2i", 0.2402, 0.5535, 0.9287], ["Mg", "2i", 0.2445, 0.9963, 0.0808], ["Mg", "2i", 0.2572, 0.7359, 0.5003], ["Zr", "2i", 0.2306, 0.1092, 0.7172], ["N", "2i", 0.0056, 0.0846, 0.3043], ["N", "2i", 0.0219, 0.3168, 0.8826], ["N", "2i", 0.3465, 0.3388, 0.4947], ["N", "2i", 0.4952, 0.8009, 0.8993]], "relaxed_in": "r²SCAN", "starting_structure": "a calculated one from the Materials Project"}, "ground_state": {"method": "r²SCAN", "program": "our DFT code", "energy_above_hull_meV_per_atom": 115, "magnetic_order": "none"}, "notes_on_the_results": {"notes": ["Charges from +1 to −1 were calculated, in a supercell of 72 atoms whose images lie 10.4 Å apart. There, at one mean-value k-point, away from Γ, VASP relaxed twelve defect structures with PBEsol, and then, with r²SCAN, the best at each charge that the defect held. A relaxation stops, often at its first step in the second functional, once it is predicted to gain under 4 meV more in the first or 8 meV in the second, and that gain is counted. One that runs out of steps may have up to 50 meV left. The size correction (after Kumagai and Oba) uses a static permittivity of 12.3 to 16.7 by axis. Of three sites it is on the one that is lowest at a charge of +1, by 0.33 and 0.49 eV in PBEsol. Its other charges were started only there, and on another site its levels may differ. Of the four sites that N has, only three were calculated.", "VASP then ran HSE06 on two of the defect's structures and on the perfect cell, with the atoms held. Those are the states that were stable in r²SCAN or might become so, and the hybrid hasn't tested any other charge. The valence-band top is the perfect cell's highest level, moved by r²SCAN's step from its k-point to the true top, and the gap of 2.4 eV is HSE06's by our DFT code.", "As the Fermi level rises through the gap, the defect's charge goes from +1 to 0. (+1/0) is shallow: no deeper state of its electron was found, and a hydrogen-like model with a calculated band mass of 0.38 free-electron masses binds it by roughly 0.026 eV. No negative state was found to be stable in the gap.", "Counting from the valence-band top, the study from r²SCAN's energies, in the same gap, has (+1/0) shallow, about 0.026 eV from the conduction-band bottom by a hydrogen-like model.", "At a charge of +1, it has 3 Mg at 2.03 to 2.14 Å and 1 Zr at 2.11 Å, where N had 3 Mg at 2.03 to 2.11 Å and 1 Zr at 2.06 Å.", "In HSE06 some of the charge is in a band at a charge of 0, so that state is left out.", "At a charge of −1 the extra electrons spread widely from each of the search's usual starting structures that settled in PBEsol, whose conduction band lies too low. So four distorted starting structures were relaxed again at a k-point where that band lies 0.52 eV higher. None gave a settled structure with those electrons localised in the gap. A DX centre isn't ruled out.", "These further numbers aren't settled. A state at a charge of 0 isn't counted, since some of the charge is in a band. If it is counted, then by HSE06's own states, at +1 and 0, (+1/0) lies 0.28 eV inside the conduction band. The energy of so spread an electron depends on the cell. At its one k-point, the perfect crystal's lowest empty level lies 0.70 eV above the conduction-band bottom, and the electron gains up to 0.14 eV by exchange with itself.", "A shallow level's depth isn't the hybrid's own, since the model takes its mass and permittivity from the study in r²SCAN. HSE06 often makes so wide a gap too narrow, by a few tenths of an eV or, in the widest, by over 2 eV, so levels may lie further from one edge or both than is given, and one just inside the true gap may be missed."], "on_the_method": {"known_error": "Twenty donors' levels were 0.13 eV from measured ones on average, but the eight deeper than 0.1 eV were 0.3 off and the worst 1.2."}}, "run_times": {"this_property": ["Our DFT code, r²SCAN single point (18 atoms, 48 k-points): 8 s on 4 vCPUs (AMD EPYC 9R45).", "Our DFT code, HSE06 single point with band energies (18 atoms, 48 k-points, bands at 2 k-points): 1.9 min on 16 vCPUs (AMD EPYC).", "Our DFT code, r²SCAN single point with band energies (18 atoms, 90 k-points, bands at 4 k-points): 8 s on 16 vCPUs (AMD EPYC).", "Our DFT code, r²SCAN DFPT Γ-point phonons, permittivity and Born charges with their ground state (18 atoms, 75 k-points, further k-points of its own for the field's response): 71 s on 16 vCPUs (AMD EPYC).", "pydefect, finite-size charge corrections, 12 runs: 2 to 3 s each on 4 vCPUs, summing to 31 s.", "Its runs, timed or not, include those on the perfect crystal, and the semilocal search for the defect's structures."]}}